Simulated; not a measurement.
{"material": "amorphous Hf₅₈La₂₇Al₁₅ oxide", "family": "amorphous high-κ oxides", "design": {"base": "Hf", "second": "Al", "second_percent": 15, "third": "La", "third_percent": 27, "fourth": null, "fourth_percent": 0, "nitrogen": 0}, "nominal_atomic_percent": {"Al": 5.38, "Hf": 20.79, "La": 9.68, "O": 64.16}, "method": "One cell of this glass, which learned potentials quenched from the melt and DFT then relaxed. One cell's values scatter about the glass's. Springs kept the hot anions from pairing. So fast a quench leaves more disorder than a real glass has, and the composition may really crystallise or unmix. VASP then calculated the cells in r²SCAN+rVV10 at one k-point, without spin. A cell counts as relaxed if no force is over 0.15 eV/Å. A learned potential proposes how the ions follow a strain or a field, and directions in which it slides are pinned. That can leave one cell's modulus a fifth too high. The moduli are Voigt's averages, an upper bound. Neighbours are counted within 1.32 times the cation's usual distance to its three nearest anions, and their means are over the cations. The mean bond length averages each kind of bond's median. The formation energy is from the elements' crystals and molecules, whose runs had their own cutoff and k-meshes, with no correction. The electrons' responses are plain r²SCAN's. The spectrum is of independent electrons on a finer mesh, with the empty bands raised by HSE06's shift. Tauc's line is fitted where α is 30,000 to 200,000 per cm, and no gap is given where it ends well below the cells' lowest transitions. The index is at 633 nm, from ε∞ in a finite field, with that spectrum's dispersion.", "check_against_measurements": {"summary": "Against measurements on dense films and bulk glasses of oxides and oxynitrides, this method's mean error, and its root-mean-square error in a change, were: density 1% low and 5% (45 cases); Young's modulus 18% low and 21% (29 cases); index 1% high and 3% (34 cases); dielectric constant κ 3% low and 37% (76 cases); Tauc gap 13% low and 23% (31 cases, and 1 with no value). Over amorphous materials of all sorts, they were 1% high and 2% for 50 bond lengths, and 1% high and 13% for 53 coordination numbers. No formation energy or thermal conductivity was compared.", "properties": {"density": {"bar": "met", "least_change_taken_as_resolved": "12%"}, "Young's modulus": {"bar": "missed, with an error in a change of 21% (23% among films), against a bar of 11% and 64% for predicting no change", "least_change_taken_as_resolved": "26%"}, "refractive index": {"bar": "missed, with an error in a change of 4.1% among films, against a bar of 3.5% and 19% for predicting no change", "least_change_taken_as_resolved": "7%"}, "dielectric constant κ": {"bar": "missed, with an error in a change of 37% (45% among films), against a bar of 15% and 90% for predicting no change", "least_change_taken_as_resolved": "57%"}, "Tauc gap": {"bar": "missed, with an error in a change of 23%, against a bar of 9% and 39% for predicting no change", "least_change_taken_as_resolved": "26%"}, "mean bond length": {"bar": "missed, with an error in a change of 2.7% among films, against a bar of 2% and 22% for predicting no change", "least_change_taken_as_resolved": "4%"}, "mean coordination number": {"bar": "missed, with an error in a change of 13% (15% among films), against a bar of 10% and 69% for predicting no change", "least_change_taken_as_resolved": "17%"}}}, "atoms_in_the_cell": {"Al": 6, "Hf": 21, "La": 10, "O": 66}, "density_g_per_cm3": 7.86, "mean_coordination": 6.324, "mean_bond_length_angstrom": 2.205, "formation_energy_ev_per_atom": -3.674, "failures": ["It gave no elastic constants. They came out unstable, which this method's noise can cause."], "structure_from_the_learned_potential": {"cubic_cell_side_angstrom": 11.061, "positions_angstrom": {"Al": [[0.034, 9.831, 0.896], [2.221, 7.01, 8.107], [7.665, 2.888, 1.85], [9.562, 2.963, 3.927], [10.112, 1.533, 1.276], [0.367, 4.875, 8.853]], "Hf": [[4.35, 2.544, 1.055], [10.645, 0.115, 8.53], [10.343, 7.546, 9.649], [0.486, 0.563, 4.718], [5.796, 1.968, 4.086], [1.551, 2.108, 10.838], [5.973, 10.373, 1.1], [4.597, 0.515, 9.443], [2.112, 3.049, 3.446], [8.155, 7.986, 1.028], [1.217, 8.4, 3.815], [3.791, 4.616, 9.594], [8.995, 3.36, 10.196], [2.611, 9.722, 6.658], [6.107, 3.562, 7.466], [8.088, 6.184, 7.274], [8.528, 10.497, 3.219], [2.81, 11.007, 2.518], [3.813, 6.199, 2.291], [6.373, 5.588, 0.169], [9.325, 2.677, 6.962]], "La": [[9.67, 8.892, 6.254], [2.323, 2.371, 7.411], [4.109, 5.675, 5.686], [0.026, 5.575, 5.511], [5.42, 8.926, 4.304], [7.436, 5.27, 3.995], [5.835, 8.214, 9.216], [2.714, 8.256, 10.911], [0.006, 5.294, 1.523], [6.916, 0.123, 6.861]], "O": [[1.007, 6.539, 9.325], [7.479, 8.003, 7.558], [9.195, 4.162, 5.396], [10.552, 9.913, 4.201], [0.522, 8.939, 10.549], [8.176, 4.093, 8.249], [2.347, 3.25, 1.388], [6.914, 0.487, 2.537], [4.487, 4.569, 0.541], [7.169, 9.337, 10.964], [5.212, 3.341, 5.397], [5.474, 0.246, 5.026], [9.766, 1.197, 2.971], [5.373, 6.442, 3.791], [10.247, 1.935, 5.305], [7.418, 2.341, 6.459], [9.27, 0.381, 7.109], [3.622, 6.609, 9.143], [0.74, 10.934, 6.764], [0.022, 3.843, 7.444], [5.708, 1.845, 8.383], [2.291, 10.303, 4.509], [9.521, 9.583, 1.645], [1.439, 9.514, 1.956], [5.912, 3.165, 2.248], [7.714, 2.586, 3.805], [10.139, 4.994, 10.072], [6.413, 5.426, 6.443], [8.526, 1.836, 0.643], [5.552, 1.102, 0.218], [0.095, 6.822, 3.449], [4.471, 9.888, 2.366], [7.599, 6.889, 10.257], [1.026, 8.23, 5.8], [1.727, 3.954, 9.564], [7.456, 6.27, 1.807], [7.888, 9.832, 4.979], [3.921, 1.724, 2.989], [9.921, 9.291, 8.666], [4.028, 4.026, 7.663], [4.947, 7.074, 0.772], [5.936, 10.334, 8.639], [9.648, 1.911, 8.977], [4.126, 8.45, 6.224], [2.841, 0.753, 0.667], [2.231, 8.733, 8.326], [7.147, 9.017, 2.51], [3.636, 2.47, 10.058], [1.237, 1.191, 2.916], [1.966, 2.098, 5.222], [5.797, 4.906, 9.302], [8.759, 6.744, 5.462], [1.23, 1.174, 9.101], [2.03, 5.843, 6.841], [2.159, 6.388, 1.175], [0.283, 3.841, 3.63], [9.95, 7.2, 0.529], [10.832, 2.962, 0.459], [3.144, 4.762, 3.66], [7.439, 3.925, 0.263], [10.04, 6.566, 7.802], [9.047, 3.997, 2.448], [3.046, 7.634, 3.502], [3.433, 0.198, 7.722], [0.036, 0.435, 0.327], [4.456, 9.811, 10.63]]}}, "structure_relaxed_by_dft": {"cubic_cell_side_angstrom": 11.032, "positions_angstrom": {"Al": [[0.023, 9.824, 0.89], [2.204, 7.032, 8.095], [7.634, 2.833, 1.844], [9.526, 2.961, 3.934], [10.101, 1.542, 1.29], [0.338, 4.94, 8.734]], "Hf": [[4.337, 2.544, 1.035], [10.643, 0.066, 8.522], [10.303, 7.498, 9.636], [0.479, 0.573, 4.705], [5.757, 1.975, 4.08], [1.534, 2.127, 10.792], [5.966, 10.353, 1.066], [4.548, 0.503, 9.41], [2.099, 3.049, 3.427], [8.135, 7.963, 1.024], [1.202, 8.392, 3.784], [3.752, 4.634, 9.576], [8.994, 3.341, 10.181], [2.607, 9.715, 6.626], [6.092, 3.553, 7.49], [8.164, 6.054, 7.201], [8.498, 10.487, 3.203], [2.795, 10.998, 2.506], [3.804, 6.193, 2.307], [6.362, 5.555, 0.201], [9.308, 2.619, 6.975]], "La": [[9.628, 8.857, 6.214], [2.291, 2.4, 7.399], [4.099, 5.67, 5.713], [0.059, 5.545, 5.456], [5.376, 8.907, 4.26], [7.383, 5.206, 3.988], [5.859, 8.137, 9.154], [2.686, 8.246, 10.886], [0.036, 5.276, 1.488], [6.873, 0.13, 6.845]], "O": [[1.037, 6.575, 9.366], [7.595, 7.873, 7.584], [9.146, 4.159, 5.444], [10.524, 9.882, 4.159], [0.473, 8.963, 10.492], [8.163, 4.058, 8.252], [2.325, 3.272, 1.38], [6.893, 0.54, 2.51], [4.463, 4.569, 0.538], [7.171, 9.315, 10.897], [5.199, 3.376, 5.375], [5.415, 0.249, 5.005], [9.726, 1.203, 2.976], [5.343, 6.417, 3.799], [10.191, 1.915, 5.295], [7.379, 2.326, 6.465], [9.249, 0.363, 7.111], [3.639, 6.633, 9.087], [0.735, 10.896, 6.733], [0.031, 3.747, 7.415], [5.701, 1.835, 8.413], [2.282, 10.284, 4.487], [9.48, 9.584, 1.625], [1.434, 9.498, 1.931], [5.893, 3.187, 2.251], [7.681, 2.585, 3.834], [10.125, 4.994, 10.046], [6.41, 5.415, 6.464], [8.518, 1.801, 0.638], [5.536, 1.113, 0.199], [0.131, 6.791, 3.414], [4.458, 9.906, 2.339], [7.608, 6.855, 10.278], [1.036, 8.182, 5.77], [1.698, 3.986, 9.514], [7.435, 6.257, 1.835], [7.835, 9.821, 4.961], [3.896, 1.749, 2.979], [9.922, 9.2, 8.573], [4.029, 4.021, 7.656], [4.941, 7.071, 0.793], [5.846, 10.26, 8.566], [9.647, 1.87, 8.986], [4.119, 8.403, 6.224], [2.855, 0.787, 0.657], [2.199, 8.754, 8.298], [7.112, 9.034, 2.477], [3.608, 2.491, 10.019], [1.214, 1.201, 2.888], [1.949, 2.089, 5.197], [5.781, 4.91, 9.296], [8.808, 6.718, 5.413], [1.247, 1.14, 9.079], [1.974, 5.776, 6.915], [2.161, 6.39, 1.177], [0.252, 3.807, 3.628], [9.953, 7.204, 0.561], [10.799, 2.973, 0.463], [3.074, 4.791, 3.701], [7.42, 3.892, 0.268], [10.139, 6.352, 7.802], [9.008, 3.968, 2.446], [3.064, 7.678, 3.469], [3.42, 0.23, 7.665], [0.065, 0.46, 0.343], [4.451, 9.785, 10.603]]}}, "run_times": ["melt and quench on the learned potential PET-MAD-S 1.6 (with VASP's single points, to correct its pressure), 6 runs (98 to 103 atoms): 4,921 to 9,944 s each on 4 vCPUs (AMD EPYC, Intel Xeon).", "r²SCAN+rVV10 relaxation in VASP, 6 runs (98 to 103 atoms): 572 to 5,931 s each on 16 vCPUs (AMD EPYC, Intel Xeon).", "r²SCAN response to a field in VASP, 4 runs (98 to 103 atoms): 2,171 to 2,552 s each on 16 vCPUs (AMD EPYC, Intel Xeon).", "r²SCAN+rVV10 force constants in VASP, 4 runs (98 to 103 atoms): 1,109 to 1,394 s each on 16 vCPUs (AMD EPYC, Intel Xeon).", "r²SCAN+rVV10 elastic constants in VASP, 5 runs (98 to 103 atoms): 1,600 to 3,215 s each on 16 vCPUs (AMD EPYC, Intel Xeon).", "HSE06 levels in VASP, 4 runs (98 to 103 atoms): 255 to 431 s each on 16 vCPUs (AMD EPYC).", "r²SCAN optical spectrum in VASP, 4 runs (98 to 103 atoms): 577 to 1,321 s each on 16 vCPUs (AMD EPYC, Intel Xeon).", "r²SCAN+rVV10 elastic constants in VASP, with no result: 1,186 s on 16 vCPUs (Intel Xeon)."]}